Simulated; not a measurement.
{"formula": "KOH", "space_group": "P2_1/c", "property": "relaxed structure and ground state", "method": {"name": "PBE", "program": "VASP 6.6.1", "in_general": "The crystal is relaxed with density functional theory in VASP, a plane-wave PAW code, using PBE, a GGA functional, with spin. DFT starts from a learned potential's guess (PET-MAD or PET-OMat) where that lies near the starting structure, and from the starting structure too where the guess goes far. A few collinear magnetic orders are tried wherever a moment survives, and the relaxation keeps the starting symmetry unless such an order lowers it. All this is at 0 K, for perfectly ordered crystals, without zero-point energy, spin–orbit coupling, a Hubbard U or long-range dispersion forces. VASP gives the energies, forces and stresses, and our own optimiser moves the atoms and the cell, with the stress corrected for the finite cutoff.", "caveats": ["When hot, KOH is cubic, with its OH ions oriented at random. This is an ordered monoclinic form."]}, "caution": "Some of these results are doubtful; see the notes after them.", "values": {"volume_Å3_per_atom": 14.41, "density_g_per_cm3": 2.16, "formation_energy_eV_per_atom": -1.326, "band_gap_eV": 3.66, "least_direct_gap_eV": 3.68, "magnetic_order": "none"}, "structure": {"cell": {"a": 5.774, "b": 3.997, "c": 8.022, "beta": 110.95}, "sites": [["K", "4e", 0.2159, 0.2485, 0.4301], ["O", "4e", 0.285, 0.7242, 0.1999], ["H", "4e", 0.4273, 0.6232, 0.732]], "relaxed_in": "PBE", "starting_structure": "a measured one, of the deuterated compound, from the Crystallography Open Database", "before_relaxation": {"space_group": "P2_1/c", "cell": {"a": 5.903, "b": 3.942, "c": 7.922, "beta": 113.95}, "sites": [["K", "4e", 0.205, 0.243, 0.441], ["O", "4e", 0.266, 0.736, 0.211], ["H", "4e", 0.431, 0.639, 0.737]]}}, "measured": ["Measured at an unlisted temperature: a = 5.903 Å, b = 3.942 Å, c = 7.922 Å and β = 113.95° (Mach et al., Zeitschrift für anorganische und allgemeine Chemie 553, 187, 1987; COD 1538672). That crystal had deuterium in place of hydrogen. The relaxed volume is 2.6% larger. In the measured cell, the relaxed fractional coordinates put every atom within 0.18 Å of its measured place."], "notes_on_the_results": {"notes": ["Relaxed KOH: space group P2_1/c, 12 atoms in the primitive cell, 14.41 Å³ per atom, 2.16 g/cm³", "Neighbours: K has 7 O (5 at 2.70 to 2.94 and 2 at 3.32 to 3.40 Å). O has 1 H at 0.98 Å and 7 K (5 at 2.70 to 2.94 and 2 at 3.32 to 3.40 Å). H has 1 O at 0.98 Å, and faces 1 O at 2.08 Å (O–H···O 177°). The shortest K–K distance is 3.65 Å.", "The strongest bonds, judged by their lengths, form layers, but the longer bonds between those, of which the shortest is K–O at 3.32 Å, add up to enough for the network to count as three-dimensional. They wouldn't if all were about 0.1 Å longer, so calling it three-dimensional says little about how firmly the layers hold.", "DFT ends in this structure from a learned potential's guess. From the starting structure it ends in a similar one, which isn't clearly lower.", "Formation energy: −1.326 eV per atom, from bcc K (space group Im-3m), O₂ molecules and H₂ molecules.", "Magnetism: no moments survive from a start with parallel spins.", "Band gap (PBE): 3.66 eV, indirect, from the zone-boundary point k = (0.5, 0, 0) to Γ. The least direct gap is 3.68 eV, at Γ. Here k is in the reciprocal axes of the conventional cell."]}, "run_times": {"this_calculation": ["VASP, PBE single point, 4 runs (12 atoms): from 23 s (36 k-points, spin-polarised, light settings) to 46 s (120 k-points) on 16 vCPUs, summing to 2.3 min.", "The learned potential PET-OMat, finite-difference Hessian to precondition DFT's relaxation, 3 runs (12 atoms): 10 s each on 4 vCPUs (Intel Xeon), summing to 30 s.", "VASP, PBE relaxation, 3 runs (12 atoms): from 43 s (36 k-points, 3 steps) to 2.0 min (24 k-points, 9 steps) on 16 vCPUs, summing to 4.5 min.", "VASP, PBE single point with band energies (12 atoms, 60 k-points, bands at 114 k-points): 86 s on 16 vCPUs (AMD EPYC).", "Together these used 2.2 vCPU-hours."]}}